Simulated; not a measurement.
{"material": "amorphous Ta₇₄Si₂₆ oxide", "nominal_atomic_percent": {"O": 70.33, "Si": 7.72, "Ta": 21.96}, "how_its_cells_were_made": "The learned potential PET-MAD-S 1.6 cooled 6 melts of about 100 atoms (starting temperature 4300 to 4500 K) at 95 to 99 K/ps, with its pressure corrected to DFT's, to 45% of their starting temperature, and then to 300 K in a few ps. VASP, in r²SCAN+rVV10 without spin, then relaxed each glass's atoms and volume at 0 K. Springs kept the hot anions from pairing. So fast a quench leaves more disorder than a real glass has, and the composition may really crystallise or unmix.", "cell": "Number 1 of 6. One cell's values scatter about the glass's.", "atoms_in_the_cell": {"O": 71, "Si": 8, "Ta": 22}, "structure": {"method": "A learned potential's quench, last relaxed in r²SCAN+rVV10 by our DFT code.", "cubic_cell_side_angstrom": 11.375, "positions_angstrom": {"O": [[2.43, 8.32, 8.59], [2.65, 2.28, 7.92], [6.44, 0.44, 8.04], [8.21, 4.75, 7.28], [0.1, 8.04, 9.18], [7.57, 8.95, 1.45], [10.6, 11.29, 4.46], [4.56, 11.02, 6.24], [10.63, 2.84, 4.34], [2.8, 5.15, 0.44], [9.97, 7.08, 2.96], [3.65, 2.1, 1.44], [4.5, 2.41, 9.88], [3.2, 6.17, 7.69], [3.52, 2.02, 5.19], [9.85, 10.01, 7.17], [7.65, 3.62, 5.06], [6.85, 6.86, 3.83], [9.9, 7.71, 5.7], [4.79, 9.32, 9.66], [10.94, 10.71, 10.54], [8.55, 2.11, 2.81], [8.59, 7.39, 8.02], [5.62, 2.72, 6.29], [9.84, 4.44, 2.22], [1.04, 7.16, 6.09], [0.58, 9.47, 1.7], [3.0, 9.09, 4.68], [5.26, 4.83, 10.88], [10.38, 5.55, 10.98], [4.46, 10.93, 0.64], [7.27, 4.38, 2.58], [1.91, 0.41, 6.1], [6.86, 3.07, 8.84], [8.58, 9.14, 3.94], [1.59, 2.91, 3.02], [3.69, 0.15, 8.89], [4.66, 8.73, 7.21], [9.83, 8.51, 0.14], [8.31, 10.66, 11.02], [9.26, 0.53, 8.9], [4.27, 11.26, 3.39], [6.42, 1.86, 0.57], [9.63, 5.37, 4.97], [8.15, 10.82, 5.61], [0.67, 5.06, 4.28], [0.7, 3.72, 0.52], [7.85, 3.93, 11.13], [4.82, 4.42, 4.43], [1.4, 5.49, 9.37], [6.75, 11.35, 2.18], [0.07, 8.94, 4.21], [2.07, 9.72, 10.85], [7.52, 8.24, 10.3], [8.51, 1.68, 6.83], [1.31, 3.07, 5.79], [6.08, 6.97, 8.6], [9.37, 1.49, 11.37], [9.53, 11.0, 2.0], [5.52, 2.15, 3.5], [1.75, 10.9, 3.47], [4.89, 6.0, 1.77], [3.35, 8.65, 1.75], [0.54, 0.97, 1.54], [7.06, 9.51, 8.05], [2.13, 1.73, 10.59], [7.98, 6.51, 1.19], [10.95, 5.78, 7.66], [1.44, 7.08, 3.2], [1.0, 7.28, 0.3], [4.11, 7.25, 10.8]], "Si": [[4.24, 5.83, 0.27], [4.91, 2.81, 4.83], [0.78, 3.46, 4.3], [8.32, 9.06, 0.03], [2.32, 1.97, 6.37], [7.3, 8.02, 8.72], [9.6, 0.2, 10.41], [3.17, 1.63, 9.35]], "Ta": [[5.07, 10.53, 8.01], [1.77, 2.32, 1.11], [8.23, 0.91, 1.49], [3.2, 10.94, 4.92], [9.81, 9.76, 5.3], [8.24, 11.17, 7.44], [11.3, 10.98, 2.71], [0.22, 8.88, 10.81], [4.21, 7.52, 8.53], [9.07, 3.72, 3.85], [0.97, 5.49, 11.13], [8.96, 5.05, 0.69], [9.39, 6.15, 6.85], [5.91, 5.36, 3.2], [3.77, 9.35, 11.35], [8.23, 7.76, 2.78], [6.11, 3.17, 10.53], [11.3, 6.82, 4.43], [7.36, 3.08, 6.97], [1.34, 6.89, 7.92], [1.97, 8.83, 3.03], [5.08, 0.9, 2.03]]}}, "density": {"method": "The volume that VASP's r²SCAN+rVV10 gave after the learned potential's quench.", "known_error": "It was 4% from the measured density (root mean square) in 45 oxide glasses and dense films.", "g_per_cm3": 6.03}, "thermal_conductivity": {"method": "Calculated by the harmonic theory of Allen and Feldman, in r²SCAN+rVV10 without spin, by our plane-wave PAW DFT code. That relaxed the cell's atoms again at its volume, to 0.003 eV/Å, and found its force constants by perturbation theory, at 500 eV and Γ. They were interpolated to 4×4×4 wavevectors, with the long-ranged forces of the Born charges. A mode's diffusivity sums its couplings to the others by the heat flux, and we gave that sum's delta function a Gaussian's standard deviation of 1.2 meV, which is four spacings of the lower half of the modes. The modes have Bose–Einstein statistics, and the structure is frozen at every temperature. Anharmonicity, the long free paths of sound waves, any electrons' heat and a film's interfaces are left out.", "known_error": "It usually reads low, and it failed its check on films. For about 55 bulk oxide glasses at room temperature, it gave a median 0.8 of the measured value, and 0.65 to 1.1 for eight in ten. About a quarter of those were measured as diffusivities, which we multiplied by our own heat capacities. For 19 oxide and nitride films the median was 0.8 too, but that range was 0.5 to 1.6, and it predicted the changes between one laboratory's films no better than assuming none. In–Zn and In–Ga–Zn oxides read 0.45 to 0.75, and no oxide of Hf or Zr could be checked. Other temperatures are nearly unchecked, and the cold values can be much lower still, as Si₃N₄'s was at 100 K.", "cautions": ["Some of these results are doubtful; see the notes after them."], "at_300_k_w_per_m_k": 0.591, "along_x_y_and_z_at_300_k_w_per_m_k": [0.582, 0.546, 0.646], "by_temperature_w_per_m_k": {"100 K": 0.322, "150 K": 0.423, "200 K": 0.495, "250 K": 0.549, "300 K": 0.591, "400 K": 0.65, "500 K": 0.685, "600 K": 0.708}, "notes_on_the_results": {"cautions": ["In this cell, some interpolated modes away from Γ are imaginary, and are left out."]}}, "dielectric_response": {"method": "Perturbation theory in r²SCAN+rVV10 by our DFT code, on a shifted 2×2×2 mesh, with the ions' part from the harmonic modes at Γ. One soft mode can dominate that part in a cell.", "known_error": "These weren't themselves checked against measurements. In 356 oxide cells both constants were a median 2% above those of a method in VASP, whose static constant erred by about 25% against measured oxides. That one was 1.6 to 1.8 times too high for five of nine films with much La or Zr, and only 0.4 to 0.6 of the four highest measured constants, those of Nb₂O₅, SrTa₂O₆, LaLuO₃ and a bismuth borate.", "electronic_dielectric_constant": 3.56, "static_dielectric_constant": 12.7, "mean_born_charges_e": {"O": -2.23, "Si": 3.86, "Ta": 5.79}}, "run_times": ["r²SCAN+rVV10 relaxation, perturbation theory with a field and Allen–Feldman sums in our DFT code (101 atoms): 557 s on 16 vCPUs (AMD EPYC)."]}